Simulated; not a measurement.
{"formula": "BaCN2", "space_group": "P3_121", "property": "band gap", "method": {"name": "HSE06, without phonons or spin–orbit coupling, but for the values that name the coupling", "program": "dft", "known_error": "In our tests on crystals other than halides to which it gave 4 to 6 eV, HSE06 missed 14 measured band gaps by 0.4 eV on average, nearly always too narrow, and 28 edges of absorption by as much, either way."}, "notes": ["HSE06's band edges were sought on its k-mesh, at points where the ground state's bands lie at or near their edges, and where its own levels pointed to a narrower gap. So a place that symmetry doesn't fix is usually taken from those bands, and is only rough.", "Coordinates of k are in the reciprocal axes of the conventional cell."], "structure": {"cell": {"a": 5.872, "c": 6.684}, "sites": [["Ba", "3a", 0.3578, 0, "1/3"], ["C", "3b", 0.2743, 0, "5/6"], ["N", "6c", 0.17, 0.7935, 0.9299]], "relaxed_in": "r²SCAN", "starting_structure": "a calculated one from the Alexandria database"}, "values": {"band_gap_eV": 4.25, "gap_type": "indirect", "valence_top_at": "near k = (0.13, 0, 0.49)", "conduction_bottom_at": "L", "least_direct_gap_eV": 4.34, "least_direct_gap_at": "L", "band_gap_with_spin_orbit_eV": 4.24}, "ground_state": {"method": "r²SCAN", "program": "dft", "energy_above_hull_meV_per_atom": 19, "band_gap_eV": 3.49, "magnetic_order": "none"}, "notes_on_the_results": {"notes": ["The gap with spin–orbit coupling is HSE06's, less the 0.01 eV that the coupling takes from the gap in r²SCAN on this structure.", "The remaining notes are on the crystal's structure and ground state.", "The crystal lies 19 meV per atom above another structure of this formula, one from our own calculations in space group I4/mcm."]}, "run_times": {"this_property": ["HSE06 single point with band energies (12 atoms, 36 k-points, bands at 4 k-points): 12 s on 16 vCPUs (AMD EPYC).", "r²SCAN+SOC single point with band energies (12 atoms, 4×4×4 k-mesh, with a search for the band edges over many further k-points): 30 s on 16 vCPUs (Intel Xeon).", "Together these used 11 vCPU-minutes.", "Of these, the runs added for a study of the band edges with spin–orbit coupling (methods run: r²SCAN+SOC) used 8.0 vCPU-minutes.", "A calculation may also rest on runs that weren't added for it."]}}